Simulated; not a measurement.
{"formula": "Sr2AuGa3", "space_group": "P-6m2", "property": "magnetic ground state among collinear orders", "method": {"name": "r²SCAN", "program": "dft", "known_error": "On metals with no moment on V to Ni or in an f shell in our tests, it told rightly whether a magnet has a net moment or is an antiferromagnet in 4 of 7, gave moments to 7 of 18 that have no magnetic order, and made weak magnets' moments several times too large. Its competing phases and elements may have used any of our builds. Put on one zero, their energies agreed within 0.13 meV per atom in nine of ten, but about one magnetic run in fifty ended in another state."}, "notes": ["The moments are spins alone, and a site's is that within a sphere whose radius is about 0.4 of its atom's shortest bond.", "A label such as Ga1 counts that element's sites, in the structure's order.", "The values with spin–orbit coupling rest on a further run, with no atom moved and the spins started along c. All the others leave it out.", "The polarisation is averaged over about 0.1 eV."], "caution": "Some of these results are doubtful; see the notes after them.", "structure": {"cell": {"a": 4.403, "c": 9.223}, "sites": [["Sr", "2g", 0, 0, 0.2438], ["Au", "1c", "1/3", "2/3", 0], ["Ga", "1d", "1/3", "2/3", 0.5], ["Ga", "1e", "2/3", "1/3", 0], ["Ga", "1f", "2/3", "1/3", 0.5]], "relaxed_in": "r²SCAN", "starting_structure": "a calculated one, made by putting other elements into a structure from the Materials Project or the Crystallography Open Database and relaxing it with the learned potential PET-OMat"}, "values": {"magnetic_order": "ferromagnetic", "kind_of_order_is_decided_in_this_method": false, "net_moment_μB_per_formula_unit": 0.53, "magnetisation_T": 0.04, "site_moments_μB": {"Sr": 0.04, "Au": 0.03, "Ga1": 0.05, "Ga2": 0.06}, "spin_polarisation_at_fermi_level_percent": 6, "with_spin_orbit": {"net_spin_moment_μB_per_formula_unit": 0.48}, "without_it_on_the_same_k_points": {"net_spin_moment_μB_per_formula_unit": 0.56}, "list_of_orders": [{"order": "parallel spins", "energy_meV_per_magnetic_atom": 0}, {"order": "no moments", "energy_meV_per_magnetic_atom": 11.5}]}, "ground_state": {"method": "r²SCAN", "program": "dft", "energy_above_hull_meV_per_atom": 31}, "notes_on_the_results": {"notes": ["By their coarse meshes of k-points, the list's energies can be several meV off.", "Another structure of this formula, one from Alexandria in space group Pmm2, lies 11 meV per atom below the crystal.", "The magnetic order is undecided, since the lowest states are too close to rank with confidence. One of them has no moments, and the values are for another. DFT often gives a metal weak moments that the real one lacks, so this one's may not be real.", "This is the lowest state found from six collinear starts. The list's distances and energies, per Au, are from rougher runs with fewer k-points, on the structure relaxed from parallel spins. With the two compared states relaxed and with the full k-points, the best other state lies 3.4 meV per Au higher. Most of the moment lies outside the spheres of the atoms that count as magnetic, so these energies aren't couplings between those atoms' spins."]}}